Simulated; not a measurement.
{"formula": "LiTlFe2I8", "space_group": "C2/m", "property": "magnetic ordering temperature, exchange couplings and magnons", "method": {"name": "r²SCAN+U+rVV10 (U = 2.5 eV on Fe) fit to collinear orders' energies, with a classical Monte Carlo", "program": "The DFT code and UppASD 6.0.2", "known_error": "On oxides and fluorides with a U it was mostly too low, and came within a quarter of the measured ordering temperature for 7 of 9 in our first test but only 1 of 11 in a second, where it gave 0.1 to 2 times the measured one, and it was far too high for a ferromagnetic iodide."}, "notes": ["These values belong to the calculated collinear order, which may well not be the real one, and another order would have others.", "The couplings are from the energies of collinear orders, with the relaxed crystal held. 14 runs were made, in cells of up to 24 atoms. The k-meshes have 12 to 24 points. The order's distortion, which is averaged out of the structure, is left out of these runs too. It lowers the calculated order, so the model can understate that order's stability and its ordering temperature.", "The Curie–Weiss temperature is much rougher than an ordering temperature, and can have the wrong sign where couplings compete.", "With the same couplings, quantum spins S would have mean-field and Curie–Weiss temperatures (S + 1)/S times as large as these classical ones.", "With a U the couplings and magnons may still be too strong. Classical spins order too low, which can hide that in the temperature.", "The values leave out spin–orbit coupling.", "The remaining notes are on the crystal's structure and ground state.", "In our tests on five chlorides and bromides, the gap in r²SCAN with a U was up to 1.5 eV too narrow.", "With spin–orbit coupling a gap in r²SCAN+U+rVV10 is usually too narrow, so it needn't be nearer the real one than the gap without.", "r²SCAN+U+rVV10 can choose the wrong magnetic order, or give one to a crystal that really has none."], "caution": "Some of these results are doubtful; see the notes after them.", "structure": {"cell": {"a": 11.682, "b": 8.274, "c": 9.837, "beta": 95.18}, "sites": [["Li", "2a", 0, 0, 0], ["Tl", "2c", 0, 0, 0.5], ["Fe", "4i", 0.3834, 0, 0.2241], ["I", "4i", 0.2492, 0, 0.0062], ["I", "4i", 0.2941, 0, 0.4505], ["I", "8j", -0.017, 0.2512, 0.7801]], "relaxed_in": "r²SCAN+U+rVV10 (U = 2.5 eV on Fe)", "starting_structure": "a calculated one from the Alexandria database"}, "values": {"neel_temperature_K": null}, "ground_state": {"method": "r²SCAN+U+rVV10", "program": "dft", "energy_above_hull_meV_per_atom": 85, "magnetic_order": "antiferromagnetic"}, "notes_on_the_results": {"notes": ["The fit is too poor for any of the figures below to be given as a value. Such a misfit comes from couplings of more than two spins, from orbitals that are filled differently in different orders, or from longer couplings than could be fitted.", "They are fitted to E = −Σ J e·e over pairs of unit vectors, so a positive J favours parallel spins. There are 6 couplings, out to 8.3 Å, which take in those of longer bonds. Of the couplings, 1 is too small to tell from none, and taken as none. The fit misses the energies by 1.5 meV per spin, where those energies span 15 meV per spin. The spins are Fe 5.0 μB, by the orders' net moments.", "The chief couplings in meV, each with the first atom's number of such neighbours and how their spins lie: Fe–Fe −3.09 (1 at 5.39 Å, opposed), −2.29 (1 at 5.85 Å, parallel), −2.24 (2 at 6.62 Å, half opposed), −1.13 (4 at 7.16 Å, half opposed), −2.71 (2 at 8.27 Å, opposed).", "All of one atom's couplings add up to: Fe +6.23 meV. In such a sum each counts as positive where it favours this order. In the model, parallel spins lie 13 meV per spin above this order, with the structure held.", "Cooled in UppASD, the model ends in a spiral or canted state, 2.3 meV per spin below this order. That gain is 42.3% of the cooled state's energy. In that state the Fe–Fe pairs at 5.85 Å that are parallel in this order have a mean cosine of −1.00, and the Fe–Fe pairs at 7.16 Å that are parallel in this order have a mean cosine of +0.89. The gain is under twice what the fit misses its own energies by, so it doesn't show which state is really lower.", "In a classical Monte Carlo (UppASD) the cooled state orders at 17 K, against 42 K in mean field. That state isn't the collinear order that was calculated. In one direction its order has next to no stiffness, since its layers or chains are hardly coupled or since couplings cancel, and a lone layer or chain of such spins never quite orders. So the Monte Carlo's figure is only an estimate: the temperature at which the order spreads across the finite sample that was simulated, or across one of its layers. Whether and where the real crystal orders would depend on its anisotropy and on quantum fluctuations, which are left out. The Curie–Weiss temperature is −77 K for these classical spins.", "The remaining notes are on the crystal's structure and ground state.", "In its magnetic order, a distortion shifts atoms by up to 0.01 Å, which is averaged out in the structure that is given.", "The ground state's band edges weren't searched for again with spin–orbit coupling, so its gap with that may be too wide."]}, "run_times": {"this_property": ["r²SCAN+U+rVV10 single point, 12 runs (24 atoms, spin-polarised): from 8 s to 49 s (both of those: 12 k-points) on 16 vCPUs, summing to 4.8 min.", "r²SCAN+U+rVV10 single point, 2 runs (12 atoms, 24 k-points, spin-polarised): 63 to 86 s each on 4 vCPUs (Intel Xeon).", "UppASD, classical Heisenberg Monte Carlo temperature scan with the model's ground state (4 spins and 20 couplings per cell, supercells of some thousands of spins): 51 s on 16 vCPUs (Intel Xeon).", "Together these used 1.7 vCPU-hours."]}}